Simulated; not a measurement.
{"formula": "CeAm2P3", "space_group": "Immm", "property": "magnetic ground state among collinear orders", "method": {"name": "r²SCAN+rVV10", "program": "dft", "known_error": "On compounds of Ce, Yb and the actinides in our tests, it told rightly whether a magnet has a net moment or is an antiferromagnet in 29 of 41, and gave moments to 30 of 43 that have no magnetic order."}, "notes": ["The moments are spins alone, and a site's is that within a sphere whose radius is about 0.4 of its atom's shortest bond.", "A label such as P1 counts that element's sites, in the structure's order.", "The values with spin–orbit coupling rest on a further run, with no atom moved and the spins started along c. All the others leave it out.", "The polarisation is averaged over about 0.1 eV.", "Nearly all the compounds of Am from which the hull is built are copies of like elements' compounds, so a missing competing phase is likelier than usual.", "r²SCAN leaves the 4f electron of trivalent Ce at the Fermi level, which can make an insulator a metal. A partly filled 4f shell has several states in r²SCAN, and a calculation can end in one that is up to 0.1 eV per atom above the lowest.", "A partly filled 5f shell has several states in r²SCAN, and a calculation can end in one that is up to 0.1 eV per atom above the lowest, with another gap and another ranking of the magnetic orders. In our tests, r²SCAN's volumes for metals with moments on americium ran from 4 to 15% too large. In our tests against measurement, r²SCAN bound trivalent americium too weakly, by about 0.8 eV for each Am atom, and tetravalent by 0.4. So it can make americium divalent where it really isn't.", "The moments on americium are the spins alone, without the orbital moment. In trivalent americium, the usual kind, the orbital moment cancels the spin, so americium may really have no moment.", "r²SCAN+rVV10 can give a metal moments that are too large, or that the real one lacks, and can choose the wrong order.", "The moment on Ce is the spin alone, without the orbital moment, which opposes the spin and is usually larger."], "caution": "Some of these results are doubtful; see the notes after them.", "values": {"magnetic_order": "ferromagnetic", "kind_of_order_is_decided_in_this_method": true, "net_moment_μB_per_formula_unit": 13.0, "magnetisation_T": 1.05, "site_moments_μB": {"Ce": 0.37, "Am": 6.04, "P1": -0.16, "P2": -0.15}, "spin_polarisation_at_fermi_level_percent": 100, "whole_band_gap_of_the_insulating_spin_eV": 0.58, "with_spin_orbit": {"sizes_of_spin_moments_μB": {"Ce": 0.41, "Am": 5.79, "P": 0.14}, "net_spin_moment_μB_per_formula_unit": 12.61}, "without_it_on_the_same_k_points": {"sizes_of_spin_moments_μB": {"Ce": 0.37, "Am": 6.04, "P": 0.16}, "net_spin_moment_μB_per_formula_unit": 13.0}, "list_of_orders": [{"order": "parallel spins", "energy_meV_per_magnetic_atom": 0}, {"order": "spins opposed in 1/7 of the Am–Am pairs at 4.08 Å and half at 5.78 Å (no moment on Ce)", "energy_meV_per_magnetic_atom": 16.7}, {"order": "spins opposed in 2/7 of the Am–Am pairs at 4.08 Å and half at 5.78 Å (0.1 μB on Ce)", "energy_meV_per_magnetic_atom": 39}, {"order": "spins opposed in 3/7 of the Am–Am pairs at 4.08 Å and all at 5.78 Å (0.2 μB on Ce)", "energy_meV_per_magnetic_atom": 58}]}, "structure": {"cell": {"a": 4.092, "b": 5.774, "c": 12.239}, "sites": [["Ce", "2a", 0, 0, 0], ["Am", "4i", 0, 0, 0.3328], ["P", "2d", 0.5, 0, 0.5], ["P", "4j", 0.5, 0, 0.165]], "relaxed_in": "r²SCAN+rVV10", "starting_structure": "a guess, made by putting other elements into another crystal's structure, with its cell estimated from like compounds, by learned potentials and a fit to DFT's volumes"}, "ground_state": {"method": "r²SCAN+rVV10", "program": "dft", "energy_above_hull_meV_per_atom": 0}, "notes_on_the_results": {"notes": ["By their coarse meshes of k-points, the list's energies can be several meV off.", "This is the lowest state found from 13 collinear starts. The list's distances and energies, per Am, are from rougher runs with fewer k-points, on the structure relaxed from parallel spins. With the two compared states relaxed and with the full k-points, the best other state lies 14.5 meV per Am higher. The list leaves out further states, from +65 up.", "It is a half-metal, with its gap in the minority spin. DFT can miss strong correlation in the 5f bands of americium, so the real states at the Fermi level may be quite different.", "Spin–orbit coupling takes the ground state's density of states at the Fermi level from 1.02 to 1.78 per eV per atom. So large a change may come from a sharp peak, and is then unreliable."]}}